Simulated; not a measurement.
{"step": "CH3O* → HCHO* + H*", "face": "Ti₅Si₃(0001)", "about": "Part of a network of reactions for the thermal atomic layer deposition of Ti5Si3 on itself. The slab was cut from the crystal at rev-vdW-DF2's lattice (a = 7.444, c = 5.105 Å), and is 7.7 Å thick, with its lowest 53% of atoms held and Si and Ti outermost. In rev-vdW-DF2 it had the lowest surface energy of 13 endings of 3 low-index faces that aren't polar, each in its smallest cell, at chemical potentials midway between those of the film's equilibria with its two neighbouring solids. It's a magnet in rev-vdW-DF2, with up to 0.3 μB on an atom, and the learned potentials that proposed its structures take no spin. In rev-vdW-DF2's tests of this slab with Cl, CO and an adatom, a finer k-mesh than the energies' moved an energy of adsorption by up to 0.005 eV (0.2%), and more held layers by 0.08 eV (3.8%), where the percentages are of those energies' mean size. The moments lie in the slab's held underside, and the calculated crystal has none. They vary by a few μB a cell with the method and the k-mesh, at little cost in energy. r²SCAN+rVV10 would make the clean slab a stronger magnet, and 10 meV an atom lower than without spin, but that state isn't used.", "method": "Plane-wave PAW DFT in our DFT code. rev-vdW-DF2 made the structures and vibrations, from starts that learned potentials proposed, and r²SCAN+rVV10, optB88-vdW and RPBE are single points on those structures. optB88-vdW is close kin to rev-vdW-DF2, so their agreement shows little, and RPBE has no dispersion, so it binds large fragments too weakly. A star marks what is adsorbed. Each fragment is alone in its cell on a clean face, where a film that grows is crowded and rough. Energies are electronic, with no zero-point energy unless they say so. The slab is Ti54Si36, with its lowest 48 atoms held, in a cell of 1.44 nm² by 25 Å, with a dipole correction. Its k-mesh is 2×2 shifted for structures and 3×3 shifted for energies, which are extrapolated from a Gaussian smearing of 0.2 eV. Each energy had a search for lower electronic states. rev-vdW-DF2's also tested for a magnet, and the other methods have spin only where it found one. Wavenumbers are with the slab held still, so by the reduced mass the stretch of a bond to one of its atoms is too low, by up to about half where that atom is much the lighter. Reactants and products are each at their lowest found, and apart, from runs that aren't among those timed here. Atoms count as bonded within 1.22 times the sum of their covalent radii plus 0.1 Å, and hollows of different stacking aren't told apart.", "search": "The learned potential PET-MAD began 18 scans and 40 guesses with the bonds half made, and refined the lowest, which it also tried at 24 other places. Another learned potential climbed from 32 copies of the lowest tops. DFT tried 2 of the lowest paths, and a lower one may exist. Moves between sites and conformers are taken to be faster than the step. One calculator jumped between all these structures, which is the likely cause of any warning on its trajectory's energy.", "known_errors": ["Against 15 barriers of small molecules on Ru, Rh, Ir and NiAl, derived from measurements (three are those of functionals that match molecular beams, one of them RPBE), the mean absolute error was 0.41 eV (46% of the mean size) in rev-vdW-DF2, 0.50 (55%) in r²SCAN+rVV10, 0.35 (39%) in optB88-vdW and 0.16 (18%) in RPBE. On average rev-vdW-DF2 put the 7 from the gas 0.56 eV (77%) too low, the 5 splittings on the surface 0.29 eV (31%) too low and the 3 recombinations 0.28 eV (22%) too high. In rev-vdW-DF2, 29 differences between them of over 0.2 eV (0.87 on average) were 58% off, and 86% had the right sign. So rev-vdW-DF2 missed our pass mark (0.2 eV and 25%, with differences under 50% off and 85% right in sign). RPBE met it. Trends between faces are barely tested. No measured case had a halogen, a precursor or a large ligand, or was on Mo or a silicide.", "A random 162 steps were searched again on PET-MAD alone, about three times as hard and from another seed. In rev-vdW-DF2 its top was over 0.1 eV lower (about 14% of a typical barrier) in 24, and that much higher in 11. Only 10 of the lower ones were converged saddles that lead to the products, and those were at most 0.5 eV lower.", "As a test of the program alone, VASP made r²SCAN+rVV10 single points on the same structures for 1099 steps of smaller fragments without spin. Its barriers differed from our DFT code's by a mean 0.004 eV (0.6% of their mean size), and by at most 0.03."], "outcome": "The top is a saddle that was converged on DFT's forces, with a negative curvature along its mode. DFT relaxations from its two sides gave the structures before and after it. Those could stop at 0.05 eV/Å, so either may be a shelf and no true minimum.", "top_above_the_reactants_eV": {"rev-vdW-DF2": 0.9, "r²SCAN+rVV10": 0.92, "optB88-vdW": 0.98, "RPBE": 1.04, "range": "0.14 eV, 15% of their mean size (0.08 eV without RPBE)"}, "reaction_energy_eV": {"rev-vdW-DF2": -0.69, "r²SCAN+rVV10": -0.77, "optB88-vdW": -0.65, "RPBE": -0.51, "range": "0.26 eV, 40% of their mean size (0.12 eV without RPBE)", "signs": "agree"}, "rates": {"about": "By transition-state theory, at kT/h over the highest in free energy of the top and the two sides, with no tunnelling, diffusion or count of equivalent paths. Where two fragments meet, a constant is per site, and is to be multiplied by both coverages. The adsorbate's atoms vibrate harmonically on a rigid slab, with imaginary modes and those under 50 cm⁻¹ raised to that, which understates the entropy of what is loosely bound.", "°C": [200, 300, 400], "forward": {"rev-vdW-DF2_zero_point_change_to_the_top_eV": -0.16, "rev-vdW-DF2_prefactor_over_the_top_at_300_°C_per_s": "9.3e+11", "log10_rate_constant_per_s": {"rev-vdW-DF2": [4.1, 5.5, 6.5], "r²SCAN+rVV10": [3.8, 5.2, 6.2], "optB88-vdW": [3.2, 4.7, 5.8], "RPBE": [2.6, 4.2, 5.4], "range": [1.5, 1.3, 1.1], "range_without_RPBE": [0.9, 0.8, 0.7]}}, "backward": {"rev-vdW-DF2_zero_point_change_to_the_top_eV": -0.02, "rev-vdW-DF2_prefactor_over_the_top_at_300_°C_per_s": "6.7e+12", "log10_rate_constant_per_s": {"rev-vdW-DF2": [-3.8, -0.9, 1.2], "r²SCAN+rVV10": [-5.0, -1.8, 0.4], "optB88-vdW": [-4.3, -1.3, 0.8], "RPBE": [-3.5, -0.6, 1.4], "range": [1.5, 1.2, 1.0], "range_without_RPBE": [1.2, 0.9, 0.8]}}}, "in_rev-vdW-DF2": {"apart": {"CH3O*": "O to 3 Ti", "HCHO*": "C to 1 Ti; O to 3 Ti", "H*": "H to 3 Ti"}, "along_the_path": {"before": {"eV_against_the_top_on_the_structures_mesh": -0.86, "parting_C1–H3_Å": 1.12, "bonded": "O to 3 Ti"}, "top": {"eV_against_the_top_on_the_structures_mesh": 0.0, "parting_C1–H3_Å": 1.62, "bonded": "C to 1 Ti; H to 1 Si and 1 Ti; O to 3 Ti"}, "after": {"eV_against_the_top_on_the_structures_mesh": -0.17, "parting_C1–H3_Å": 2.17, "bonded": "C to 1 Ti; H to 1 Si and 1 Ti; O to 3 Ti"}}, "at_the_top": {"bonds_to_the_slab_Å": {"C1–Ti(s)": [2.26], "H3–Si(s)": [1.8], "H3–Ti(s)": [1.86], "O5–Ti(s)": [2.06, 2.08, 2.19]}, "own_bonds_Å": {"C1–H2": 1.1, "C1–H4": 1.1, "C1–O5": 1.42}, "bader_charge_e": -1.16, "bader_charges_e": {"C1": 0.23, "H2": 0.05, "H3": -0.25, "H4": 0.04, "O5": -1.22}, "work_function_eV": {"clean": 4.54, "with_it": 4.29}, "d_band_centre_of_the_bonded_atoms_when_clean_eV": 0.95, "moment_of_the_cell_μB": {"clean": 2.07, "with_it": 0.72}, "largest_move_of_a_slab_atom_Å": 0.24, "wavenumbers_cm-1": "837i 238 249 311 394 438 663 827 961 1093 1127 1401 1466 2955 3037", "structure_Å": "C1 0.00 0.00 1.95; H2 0.98 -0.24 2.40; H3 -1.21 -0.79 1.21; H4 -0.76 0.24 2.71; O5 0.10 1.01 0.96; Ti(s) 0.09 -0.89 -0.12; Si(s) -2.44 -0.64 -0.10; Ti(s) -1.42 1.79 -0.19; Ti(s) 1.66 1.76 -0.18"}}, "doubts": ["Some of these results are doubtful; see the notes after them."], "notes_on_the_results": {"doubts": ["CH3O* has no spin in r²SCAN+rVV10, which would make the slab a stronger magnet. Its energy includes rev-vdW-DF2's change with spin less the clean slab's, of -0.04 eV.", "CH3O* had the program's warning on its electronic state: unconfirmed state.", "HCHO* has no spin in r²SCAN+rVV10, which would make the slab a stronger magnet. Its energy includes rev-vdW-DF2's change with spin less the clean slab's, of -0.03 eV.", "HCHO* had the program's warning on its electronic state: unconfirmed state.", "H* has no spin in r²SCAN+rVV10, which would make the slab a stronger magnet. Its energy includes rev-vdW-DF2's change with spin less the clean slab's, of -0.03 eV.", "H* had the program's warning on its electronic state: changed order, unconfirmed state.", "The top has no spin in r²SCAN+rVV10, which would make the slab a stronger magnet. Its energy includes rev-vdW-DF2's change with spin less the clean slab's, of -0.03 eV.", "The top had the program's warning on its electronic state: unconfirmed state."]}, "run_times": ["a search for a fragment's poses with the learned potential PET-MAD (95 atoms): 319 s on 16 vCPUs (AMD EPYC).", "a search for a step's saddles with the learned potential PET-MAD (95 atoms): 674 s on 16 vCPUs (Intel Xeon).", "rev-vdW-DF2 search for a saddle and its ends in our DFT code, with the learned potential PET-MAD choosing the steps (95 atoms): 3,134 s on 16 vCPUs (Intel Xeon).", "rev-vdW-DF2 relaxation of a slab in our DFT code (90 atoms): 360 s on 16 vCPUs (AMD EPYC).", "rev-vdW-DF2 single point on a slab in our DFT code, with a search for lower electronic states, 5 runs (90 to 95 atoms): 38 to 9,352 s each on 16 vCPUs (AMD EPYC, Intel Xeon).", "r²SCAN+rVV10 single point on a slab in our DFT code, with a search for lower electronic states, 2 runs (90 to 95 atoms): 196 to 334 s each on 16 vCPUs (AMD EPYC, Intel Xeon).", "optB88-vdW single point on a slab in our DFT code, with a search for lower electronic states, 2 runs (90 to 95 atoms): 889 to 1,683 s each on 16 vCPUs (AMD EPYC).", "RPBE single point on a slab in our DFT code, with a search for lower electronic states, 2 runs (90 to 95 atoms): 912 to 1,175 s each on 16 vCPUs (AMD EPYC).", "searches for saddles and their ends with a learned potential, and not DFT (95 atoms): 35 s on one shared H100.", "rev-vdW-DF2 force constants of an adsorbate by finite differences in our DFT code (95 atoms): 3,674 s on 16 vCPUs (Intel Xeon)."]}